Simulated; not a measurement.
{"formula": "Rb2NaBiBr6", "space_group": "P2_1/c", "property": "electric field gradients and quadrupole couplings", "method": {"name": "r²SCAN+rVV10", "program": "dft", "known_error": "In our tests on 74 crystals, 83 quadrupole couplings of various elements lay typically 10% from the measured ones, and within 25% four times in five, though small ones can be far off."}, "notes": ["The gradients are for atoms at rest. Vzz is the tensor's principal value of largest size. A coupling is the size of eQVzz/h, for the isotope's tabulated quadrupole moment Q (Stone, IAEA, INDC(NDS)-0833, 2021, and for Bi arXiv:2503.19488). A site's number counts its element's sites in the structure's order. The gradients are calculated with harder PAW data than usual, which can change the gradients at elements other than Bi by about a tenth.", "Spin–orbit coupling is left out, which can move the gradients at and beside Bi. In our tests it moved some heavy elements' by next to nothing, and Bi's in Bi₂Se₃ by over half.", "The remaining notes are on the crystal's structure and ground state.", "Without spin–orbit coupling, the gap in r²SCAN+rVV10 of a compound of Pb, Bi or Po can be far wider than the real one, as it is in PbTe and Bi₂Te₃.", "With spin–orbit coupling a gap in r²SCAN+rVV10 is usually too narrow, so it needn't be nearer the real one than the gap without."], "caution": "The crystal's structure or ground state is in some doubt; see the notes after the results.", "structure": {"cell": {"a": 7.598, "b": 8.121, "c": 13.428, "beta": 123.96}, "sites": [["Rb", "4e", 0.2207, 0.0811, 0.7501], ["Na", "2a", 0, 0, 0], ["Bi", "2d", 0.5, 0, 0.5], ["Br", "4e", 0.145, 0.19, 0.4554], ["Br", "4e", 0.2726, 0.6986, 0.4579], ["Br", "4e", 0.3408, 0.012, 0.251]], "relaxed_in": "r²SCAN+rVV10", "starting_structure": "a calculated one from the Alexandria database"}, "values": {"sites": {"Rb": {"Vzz_1e21_V_per_m2": -1.18, "asymmetry": 0.54, "isotope": "87Rb", "quadrupole_coupling_size_MHz": 3.82, "highest_NQR_line_MHz": 2.0}, "Na": {"Vzz_1e21_V_per_m2": 0.153, "asymmetry": 0.77, "isotope": "23Na", "quadrupole_coupling_size_MHz": 0.384, "highest_NQR_line_MHz": 0.21}, "Bi": {"Vzz_1e21_V_per_m2": 2.26, "asymmetry": 0.76, "Vzz_axis": "at 84° to its shortest bond (to Br)", "isotope": "209Bi", "quadrupole_coupling_size_MHz": 23.1, "highest_NQR_line_MHz": 3.66}, "Br1": {"Vzz_1e21_V_per_m2": 21.3, "asymmetry": 0.04, "isotope": "79Br", "quadrupole_coupling_size_MHz": 159, "highest_NQR_line_MHz": 79.6}, "Br2": {"Vzz_1e21_V_per_m2": 22.2, "asymmetry": 0.1, "isotope": "79Br", "quadrupole_coupling_size_MHz": 166, "highest_NQR_line_MHz": 83.0}, "Br3": {"Vzz_1e21_V_per_m2": 21.8, "asymmetry": 0.15, "isotope": "79Br", "quadrupole_coupling_size_MHz": 163, "highest_NQR_line_MHz": 81.8}}}, "ground_state": {"method": "r²SCAN+rVV10", "program": "dft", "energy_above_hull_meV_per_atom": 7, "magnetic_order": "none"}, "notes_on_the_results": {"notes": ["By Löwdin's projections, Bi's p orbital along the axis of Vzz holds 0.66 electrons, and the two across it 0.67 each on average. These counts move charge from anions to cations, so they compare only between sites with like neighbours, and to about 0.03 electron. In our tests an imbalance of under 0.2 electron followed the gradient poorly.", "The remaining notes are on the crystal's structure and ground state.", "Learned potentials relaxed some other structures of this formula and put them higher, and DFT didn't calculate them, so one may still be lower."]}, "run_times": {"this_property": ["r²SCAN+rVV10 single point with electric field gradients (20 atoms, 60 k-points, 800 eV cutoff): 35 s on 16 vCPUs (AMD EPYC).", "r²SCAN+rVV10 single point (20 atoms, 60 k-points): 12 s on 16 vCPUs (AMD EPYC).", "Together these used 13 vCPU-minutes."]}}